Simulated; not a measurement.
{"material": "amorphous Ta₀.₇La₀.₃O₂.₂ on monolayer WSe₂", "family": "amorphous insulators on monolayer channels", "design": {"channel": "WSe2", "host": "Ta", "guest": "La", "share": 0.3, "nitrogen": 0}, "what": "one periodic stack of amorphous Ta₀.₇La₀.₃O₂.₂ and monolayer WSe₂, with two interfaces", "formula": "La11Ta25W12H8O83Se24", "method": "A stack is periodic, with one perfect trigonal prismatic sheet of 12 formula units between the two faces of a film of the insulator. The film was melted and quenched alone by the learned potential PET-MAD, with every mass set to 25 u, and four hydrogens on each face, which extra anions balance (two H₂O in an oxide). Restraints kept it within 21 Å, the anions apart, and each hydrogen on an anion near its face. That potential, with D3's dispersion, laid the sheet on the film and set the stack's height. Then r²SCAN+rVV10 relaxed its atoms for up to about eight steps at Γ, and r²SCAN at one other k-point lined up the sheet and the film's middle by the potentials at their atoms. The insulator's edges are medians over 6 cells of the glass alone, which PET-MAD quenched and r²SCAN relaxed. They are from PBE0 with 1/ε∞ of exact exchange, in one snapshot of PET-MAD's zero-point and 300 K vibrations. The sheet is cut from the 2H crystal, as r²SCAN+rVV10 relaxes that. Its edges are the free sheet's in HSE06, each moved as spin–orbit coupling moves r²SCAN's. The code is our DFT code, but for the crystal, the spin–orbit shifts and the glass's ε∞, which are VASP's.", "check_against_measurements": {"summary": "This method failed its check, against 20 barriers for holes by photoemission on MoS₂ and WS₂ of one or more layers. A change of insulator was 1.31 eV off (root mean square), where 0.5 was allowed and predicting no change gives 1.28. The values were 1.0 eV off, and the worst, one each of TiO₂ and ZnO, 2.5 eV. Three changes of channel on silica were 0.95 eV off, against 0.57. Six conduction edges by internal photoemission were from 0.4 eV too low to 1.4 eV too high. These figures are from before hydrogen was tethered to the anions in the melt. The channel's gap, which the barrier for electrons subtracts, is unchecked, as are the density, the permittivity and the bonds.", "properties": {}}, "caveats": ["The barriers rest on the dipoles of the film's faces, which the potential and the assumed amount of hydrogen set, and the standard errors leave that out. The potential feels no long-range field, and nothing keeps a film unpolarised. So a stack's barriers are for the film's middle, between faces whose own can differ by 2 eV. An insulator that is grown on a sheet may meet it quite differently, and its screening of the sheet's gap isn't included.", "A stack has a gap if r²SCAN gives it over 0.3 eV at its one k-point. The others are averaged in, and the mean is unsound if they are the majority.", "By our own rule, a cell is partly crystallised if its cations' strongest Bragg peak is over half a perfect crystal's. Glassy ones have 0.15 to 0.4 of it, and some lie between.", "The hybrid's gaps of these glasses can miss those of real films by about 2 eV either way. Silica's is 9.9 eV against a measured 8.9 (Afanas'ev and Stesmans, 2000).", "The quick quench leaves defects in some films, such as molecules of water, or silicon with under four anions."], "this_stack": {"electron_barrier_ev": 0.837, "hole_barrier_ev": 3.126, "r2scan_gap_at_one_k_point_ev": 2.209}, "mean_of_all_stacks": {"electron_barrier_ev": 1.087, "hole_barrier_ev": 2.877, "percent_with_a_gap": 100.0}, "partly_crystallised": false, "strongest_bragg_peak_of_the_cations": 0.161, "closest_pair_across_without_hydrogen": {"atoms": "Se–O", "angstrom": 3.05}, "hydrogens_on_no_anion": 0, "oxygens_with_two_or_more_hydrogens": 1, "quench_ps": 14.7, "structure_from_learned_potential": {"lattice_angstrom": [[11.424, 0.0, 0.0], [-5.712, 9.894, 0.0], [0.0, 0.0, 25.146]], "sites_fractional": [["W", 0.1733, 0.6717, 0.0704], ["Se", 0.8393, 0.3379, 0.0048], ["Se", 0.8398, 0.339, 0.1362], ["W", 0.3385, 0.0051, 0.0704], ["Se", 0.0074, 0.6703, 0.0041], ["Se", 0.006, 0.6727, 0.1358], ["W", 0.1726, 0.1715, 0.0696], ["Se", 0.8391, 0.838, 0.0027], ["Se", 0.8371, 0.8366, 0.1332], ["W", 0.3395, 0.5054, 0.0702], ["Se", 0.0067, 0.1729, 0.003], ["Se", 0.0048, 0.1699, 0.1353], ["W", 0.505, 0.8379, 0.0699], ["Se", 0.1738, 0.5057, 0.0043], ["Se", 0.1726, 0.5049, 0.1366], ["W", 0.5062, 0.3404, 0.0708], ["Se", 0.1734, 0.0054, 0.0032], ["Se", 0.1707, 0.0041, 0.1357], ["W", 0.6707, 0.6702, 0.0685], ["Se", 0.3402, 0.3391, 0.0043], ["Se", 0.3379, 0.3379, 0.1366], ["W", 0.8385, 0.0051, 0.0687], ["Se", 0.5043, 0.6715, 0.003], ["Se", 0.5068, 0.6721, 0.1358], ["W", 0.6721, 0.1715, 0.0707], ["Se", 0.3388, 0.8388, 0.0041], ["Se", 0.3395, 0.8389, 0.1365], ["W", 0.8393, 0.5056, 0.07], ["Se", 0.506, 0.1744, 0.006], ["Se", 0.5053, 0.1722, 0.1368], ["W", 0.0065, 0.8381, 0.0689], ["Se", 0.6729, 0.504, 0.0032], ["Se", 0.6735, 0.5074, 0.1361], ["W", 0.007, 0.3387, 0.0702], ["Se", 0.6707, 0.0051, 0.0038], ["Se", 0.6729, 0.0043, 0.1359], ["O", 0.7504, 0.5594, 0.528], ["Ta", 0.4263, 0.8061, 0.7664], ["O", 0.9646, 0.6828, 0.2665], ["Ta", 0.9026, 0.7061, 0.5502], ["O", 0.7562, 0.0356, 0.5656], ["Ta", 0.7636, 0.1749, 0.616], ["O", 0.5876, 0.5723, 0.8533], ["O", 0.8232, 0.0077, 0.3064], ["O", 0.48, 0.8479, 0.5621], ["O", 0.3409, 0.0955, 0.531], ["Ta", 0.1711, 0.97, 0.502], ["O", 0.4358, 0.3785, 0.5116], ["O", 0.0668, 0.9131, 0.5663], ["O", 0.8686, 0.9648, 0.7429], ["O", 0.6358, 0.8007, 0.3656], ["O", 0.5178, 0.3792, 0.6116], ["Ta", 0.7944, 0.0715, 0.7269], ["Ta", 0.9149, 0.5389, 0.6478], ["Ta", 0.139, 0.7268, 0.4354], ["O", 0.5198, 0.6345, 0.5507], ["O", 0.0442, 0.2052, 0.2847], ["O", 0.1037, 0.5726, 0.4713], ["O", 0.6095, 0.9093, 0.7427], ["La", 0.0049, 0.1224, 0.5666], ["O", 0.1607, 0.9521, 0.7055], ["O", 0.859, 0.6794, 0.6253], ["La", 0.614, 0.3247, 0.5356], ["Ta", 0.3952, 0.0101, 0.8351], ["Ta", 0.5868, 0.6088, 0.3499], ["O", 0.0296, 0.0752, 0.3811], ["Ta", 0.4478, 0.7774, 0.3529], ["Ta", 0.869, 0.6452, 0.3318], ["O", 0.5463, 0.9629, 0.3898], ["O", 0.3456, 0.1399, 0.8101], ["Ta", 0.6599, 0.0468, 0.4456], ["O", 0.7206, 0.2273, 0.413], ["La", 0.0258, 0.2114, 0.8447], ["O", 0.9458, 0.8464, 0.3412], ["O", 0.2648, 0.3339, 0.8702], ["O", 0.9625, 0.5002, 0.8027], ["O", 0.8235, 0.5369, 0.7102], ["O", 0.9071, 0.7101, 0.8954], ["O", 0.2585, 0.8428, 0.5138], ["O", 0.1681, 0.4265, 0.7832], ["O", 0.8094, 0.8229, 0.5362], ["La", 0.7754, 0.5442, 0.8225], ["Ta", 0.4169, 0.9676, 0.5541], ["La", 0.3457, 0.0148, 0.3461], ["Ta", 0.067, 0.2245, 0.4287], ["O", 0.2964, 0.7493, 0.3959], ["O", 0.0898, 0.7131, 0.668], ["O", 0.2012, 0.0625, 0.2979], ["O", 0.4989, 0.5583, 0.4239], ["O", 0.8038, 0.1409, 0.8838], ["O", 0.9291, 0.2956, 0.5824], ["Ta", 0.0842, 0.5099, 0.7542], ["O", 0.1353, 0.1726, 0.7676], ["O", 0.6929, 0.1549, 0.688], ["O", 0.0717, 0.0599, 0.483], ["La", 0.1157, 0.4836, 0.5479], ["O", 0.5287, 0.4157, 0.3546], ["O", 0.2164, 0.9017, 0.8631], ["Ta", 0.6442, 0.8272, 0.5519], ["Ta", 0.0284, 0.8562, 0.8584], ["Ta", 0.5406, 0.7099, 0.685], ["O", 0.877, 0.1128, 0.6568], ["O", 0.9633, 0.7821, 0.7917], ["O", 0.6578, 0.823, 0.6314], ["Ta", 0.026, 0.0222, 0.3054], ["La", 0.8509, 0.2134, 0.3343], ["Ta", 0.6783, 0.1896, 0.87], ["O", 0.9895, 0.5955, 0.5726], ["O", 0.7879, 0.4466, 0.3389], ["O", 0.0182, 0.6662, 0.3795], ["O", 0.5779, 0.1764, 0.3228], ["O", 0.7555, 0.6523, 0.3925], ["La", 0.4058, 0.437, 0.7974], ["O", 0.01, 0.0032, 0.8711], ["O", 0.4291, 0.1992, 0.401], ["O", 0.8438, 0.0907, 0.4281], ["O", 0.3959, 0.7896, 0.6834], ["O", 0.2559, 0.3022, 0.4226], ["O", 0.0169, 0.4614, 0.6821], ["O", 0.6214, 0.3852, 0.4468], ["O", 0.7691, 0.3683, 0.6228], ["O", 0.2084, 0.9308, 0.428], ["La", 0.8988, 0.8023, 0.7051], ["O", 0.4211, 0.8582, 0.298], ["O", 0.585, 0.4033, 0.7752], ["O", 0.7071, 0.6312, 0.2941], ["O", 0.0523, 0.2809, 0.4981], ["O", 0.3672, 0.952, 0.7526], ["O", 0.0353, 0.3315, 0.3836], ["O", 0.2341, 0.3599, 0.5813], ["Ta", 0.2459, 0.1148, 0.7463], ["O", 0.368, 0.2522, 0.7058], ["O", 0.4961, 0.0817, 0.8986], ["O", 0.4262, 0.8538, 0.8374], ["O", 0.3285, 0.9439, 0.6236], ["O", 0.4334, 0.647, 0.759], ["Ta", 0.4451, 0.3778, 0.4342], ["O", 0.584, 0.129, 0.5902], ["O", 0.2181, 0.697, 0.7553], ["La", 0.8498, 0.87, 0.4268], ["O", 0.007, 0.7678, 0.4813], ["O", 0.4277, 0.5533, 0.6484], ["O", 0.9659, 0.9277, 0.2376], ["O", 0.4242, 0.6098, 0.325], ["O", 0.0334, 0.4206, 0.8901], ["O", 0.6592, 0.6712, 0.7168], ["O", 0.6459, 0.8818, 0.4778], ["O", 0.8841, 0.2107, 0.7727], ["O", 0.5902, 0.1327, 0.8043], ["Ta", 0.4224, 0.4547, 0.5815], ["Ta", 0.2591, 0.8488, 0.6862], ["O", 0.7457, 0.3691, 0.8809], ["Ta", 0.6252, 0.3086, 0.3742], ["O", 0.5489, 0.0699, 0.4947], ["La", 0.6011, 0.3143, 0.6993], ["H", 0.9805, 0.7605, 0.2453], ["H", 0.1342, 0.2821, 0.2857], ["H", 0.7479, 0.9238, 0.3201], ["H", 0.8708, 0.8898, 0.2304], ["H", 0.297, 0.3294, 0.9052], ["H", 0.9629, 0.398, 0.916], ["H", 0.0081, 0.4612, 0.8607], ["H", 0.593, 0.6271, 0.8833]]}, "structure_after_r2scan": {"lattice_angstrom": [[11.424, 0.0, 0.0], [-5.712, 9.894, 0.0], [0.0, 0.0, 25.146]], "sites_fractional": [["W", 0.1347, 0.6071, 0.0747], ["Se", 0.8004, 0.2738, 0.0082], ["Se", 0.8015, 0.2735, 0.141], ["W", 0.301, 0.94, 0.0746], ["Se", 0.9681, 0.6057, 0.0079], ["Se", 0.9679, 0.607, 0.1409], ["W", 0.1337, 0.1065, 0.0741], ["Se", 0.8011, 0.7735, 0.0074], ["Se", 0.8007, 0.7731, 0.1396], ["W", 0.3016, 0.4405, 0.0746], ["Se", 0.9683, 0.1079, 0.0072], ["Se", 0.9677, 0.1078, 0.1401], ["W", 0.4681, 0.7738, 0.0743], ["Se", 0.1356, 0.4411, 0.0084], ["Se", 0.1345, 0.4401, 0.141], ["W", 0.4683, 0.2738, 0.0749], ["Se", 0.1346, 0.9395, 0.0076], ["Se", 0.1341, 0.94, 0.1405], ["W", 0.6341, 0.6064, 0.074], ["Se", 0.3018, 0.2736, 0.0083], ["Se", 0.3004, 0.2729, 0.1409], ["W", 0.8015, 0.9412, 0.0737], ["Se", 0.4676, 0.6067, 0.0077], ["Se", 0.4684, 0.6073, 0.1408], ["W", 0.634, 0.1063, 0.0746], ["Se", 0.3011, 0.7736, 0.0079], ["Se", 0.3016, 0.7738, 0.1411], ["W", 0.8011, 0.4406, 0.0746], ["Se", 0.4673, 0.107, 0.0086], ["Se", 0.4675, 0.1064, 0.1413], ["W", 0.968, 0.7729, 0.0739], ["Se", 0.6345, 0.4397, 0.0078], ["Se", 0.6347, 0.441, 0.1412], ["W", 0.9681, 0.2737, 0.0741], ["Se", 0.634, 0.9406, 0.0075], ["Se", 0.635, 0.94, 0.1408], ["O", 0.7472, 0.6177, 0.5335], ["Ta", 0.4078, 0.7842, 0.7634], ["O", 0.9911, 0.721, 0.2692], ["Ta", 0.918, 0.7453, 0.5524], ["O", 0.7622, 0.0614, 0.5716], ["Ta", 0.7715, 0.2019, 0.6218], ["O", 0.5889, 0.5639, 0.8569], ["O", 0.832, 0.0581, 0.3109], ["O", 0.4987, 0.8877, 0.5598], ["O", 0.3591, 0.1305, 0.529], ["Ta", 0.1886, 0.0051, 0.5], ["O", 0.4562, 0.4117, 0.5078], ["O", 0.0828, 0.9522, 0.5642], ["O", 0.8526, 0.0061, 0.7606], ["O", 0.6537, 0.8344, 0.3651], ["O", 0.5327, 0.4019, 0.6049], ["Ta", 0.7519, 0.0867, 0.739], ["Ta", 0.9259, 0.5693, 0.6488], ["Ta", 0.1561, 0.7603, 0.436], ["O", 0.5276, 0.6681, 0.5483], ["O", 0.0598, 0.24, 0.2797], ["O", 0.1229, 0.61, 0.4741], ["O", 0.5934, 0.8974, 0.7343], ["La", 0.9994, 0.1396, 0.5573], ["O", 0.1535, 0.9131, 0.6992], ["O", 0.9083, 0.7364, 0.6301], ["La", 0.6553, 0.3812, 0.5333], ["Ta", 0.4187, 0.0102, 0.8351], ["Ta", 0.6023, 0.6428, 0.3484], ["O", 0.0346, 0.1084, 0.3797], ["Ta", 0.4635, 0.8126, 0.3528], ["Ta", 0.8855, 0.6805, 0.3323], ["O", 0.5609, 0.9938, 0.3897], ["O", 0.3871, 0.1455, 0.8037], ["Ta", 0.6838, 0.0859, 0.4431], ["O", 0.7447, 0.2565, 0.4045], ["La", 0.0205, 0.1771, 0.8347], ["O", 0.9563, 0.8796, 0.3421], ["O", 0.2546, 0.2962, 0.8652], ["O", 0.9795, 0.5186, 0.8052], ["O", 0.8388, 0.5733, 0.7098], ["O", 0.9288, 0.7045, 0.8952], ["O", 0.2812, 0.8826, 0.5104], ["O", 0.154, 0.3935, 0.7764], ["O", 0.8338, 0.8785, 0.5347], ["La", 0.7849, 0.5538, 0.8207], ["Ta", 0.4402, 0.0123, 0.5506], ["La", 0.3564, 0.0465, 0.3425], ["Ta", 0.0785, 0.2596, 0.427], ["O", 0.3096, 0.78, 0.3954], ["O", 0.1283, 0.6918, 0.6419], ["O", 0.2054, 0.0925, 0.2969], ["O", 0.5137, 0.5877, 0.4213], ["O", 0.8232, 0.1347, 0.8885], ["O", 0.941, 0.313, 0.5888], ["Ta", 0.0758, 0.4931, 0.7547], ["O", 0.1289, 0.0946, 0.7668], ["O", 0.6854, 0.1907, 0.6924], ["O", 0.0959, 0.0994, 0.4793], ["La", 0.1226, 0.512, 0.5509], ["O", 0.5475, 0.449, 0.3525], ["O", 0.237, 0.9168, 0.8619], ["Ta", 0.6544, 0.8601, 0.5494], ["Ta", 0.0439, 0.8589, 0.8615], ["Ta", 0.5644, 0.7316, 0.6842], ["O", 0.8462, 0.1186, 0.6703], ["O", 0.966, 0.7958, 0.7943], ["O", 0.674, 0.8353, 0.6288], ["Ta", 0.0312, 0.0542, 0.3046], ["La", 0.8761, 0.2759, 0.3187], ["Ta", 0.7253, 0.1951, 0.8539], ["O", 0.9599, 0.5996, 0.5648], ["O", 0.8039, 0.4781, 0.3353], ["O", 0.0291, 0.6956, 0.3818], ["O", 0.5883, 0.2078, 0.3194], ["O", 0.7702, 0.6823, 0.3923], ["La", 0.4075, 0.43, 0.8009], ["O", 0.0135, 0.9939, 0.8813], ["O", 0.4432, 0.2314, 0.3978], ["O", 0.8693, 0.1236, 0.4454], ["O", 0.3984, 0.7787, 0.6771], ["O", 0.2695, 0.338, 0.4197], ["O", 0.9953, 0.4609, 0.6867], ["O", 0.6403, 0.4128, 0.444], ["O", 0.7819, 0.3991, 0.6236], ["O", 0.2185, 0.9615, 0.4255], ["La", 0.9161, 0.8604, 0.7143], ["O", 0.433, 0.892, 0.2982], ["O", 0.5873, 0.4186, 0.7698], ["O", 0.7261, 0.6663, 0.2934], ["O", 0.073, 0.3224, 0.4972], ["O", 0.3583, 0.9414, 0.747], ["O", 0.0378, 0.3586, 0.3812], ["O", 0.2554, 0.4046, 0.579], ["Ta", 0.2682, 0.0759, 0.7427], ["O", 0.3575, 0.2162, 0.698], ["O", 0.5406, 0.1004, 0.889], ["O", 0.4179, 0.8358, 0.8337], ["O", 0.3501, 0.9674, 0.6207], ["O", 0.4343, 0.6383, 0.7579], ["Ta", 0.4576, 0.4057, 0.4312], ["O", 0.5994, 0.1666, 0.5906], ["O", 0.2132, 0.6789, 0.7476], ["La", 0.8625, 0.9009, 0.428], ["O", 0.0225, 0.8005, 0.4836], ["O", 0.461, 0.5669, 0.6496], ["O", 0.9544, 0.9513, 0.2403], ["O", 0.4427, 0.6467, 0.3234], ["O", 0.048, 0.3993, 0.8821], ["O", 0.6874, 0.7095, 0.7219], ["O", 0.6549, 0.9108, 0.4759], ["O", 0.8556, 0.2345, 0.7876], ["O", 0.604, 0.0863, 0.7941], ["Ta", 0.4406, 0.4878, 0.5772], ["Ta", 0.2698, 0.8409, 0.6736], ["O", 0.7633, 0.3657, 0.8686], ["Ta", 0.6409, 0.3405, 0.3709], ["O", 0.5808, 0.1154, 0.4933], ["La", 0.5975, 0.3467, 0.6889], ["H", 0.0039, 0.7897, 0.2436], ["H", 0.1525, 0.3112, 0.2763], ["H", 0.757, 0.974, 0.325], ["H", 0.8588, 0.8887, 0.2366], ["H", 0.2756, 0.2694, 0.8986], ["H", 0.9987, 0.3802, 0.9151], ["H", 0.0173, 0.4515, 0.8613], ["H", 0.5935, 0.6132, 0.8887]]}, "definitions": "The barrier for holes is the channel's valence edge less the insulator's, and that for electrons is the insulator's conduction edge less the channel's. By our own rule, the glass's valence edge passes over one filled level for every 20 anions, which in oxides usually puts it 0.2 to 0.7 eV under the highest, and with nitrogen can put it further. Its conduction edge passes over up to as many empty levels that are spread over fewer than ten atoms.", "run_times": ["r²SCAN and HSE06 on the channel in our DFT code, 2 runs (3 to 12 atoms): 24 to 45 s each on 16 vCPUs (AMD EPYC, Intel Xeon).", "melt, quench and vibrations of the glass with PET-MAD, 6 runs (96 atoms): 793 to 2,011 s each on 4 vCPUs (AMD EPYC, Intel Xeon).", "r²SCAN relaxation of the glass in our DFT code, 6 runs (96 atoms): 142 to 574 s each on 16 vCPUs (AMD EPYC, Intel Xeon).", "levels of the glass in our DFT code, once with HSE06 and twice with dielectric-dependent PBE0, 6 runs (96 atoms): 222 to 411 s each on 16 vCPUs (AMD EPYC, Intel Xeon).", "melt and quench of the film with PET-MAD, 16 runs (127 atoms): 1,519 to 6,025 s each on 4 vCPUs (AMD EPYC).", "relaxation of the sheet on the film with PET-MAD and D3, 16 runs (163 atoms): 320 to 909 s each on 4 vCPUs (AMD EPYC).", "r²SCAN+rVV10 relaxation of the stack in our DFT code, 16 runs (163 atoms): 74 to 170 s each on 16 vCPUs (AMD EPYC, Intel Xeon)."]}